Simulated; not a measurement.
{"formula": "TaNb2Sb", "space_group": "P4_2/mmc", "property": "Mössbauer parameters", "of": {"nucleus": "121Sb"}, "method": {"name": "r²SCAN", "program": "dft", "known_error": "In our tests its isomer shifts missed 16 measured ones by 0.5 mm/s on average, and its quadrupole couplings missed 83 measured ones of various elements, three of them Sb's, by 10% in the median."}, "notes": ["The parameters are for atoms at rest. Velocities are for the γ ray of 37.13 keV. The coupling is eQVzz, for the ground level's tabulated quadrupole moment Q of −543 mb (Stone, IAEA, INDC(NDS)-0833, 2021).", "The isomer shift is against InSb, from the density at the nucleus by a straight line that is fitted to the measured shifts of 16 sites. In our tests that line put InSb itself at +0.47 mm/s, and not at zero. How well it ranks similar crystals hasn't been tested.", "Spin–orbit coupling is left out, which can move the gradients at and beside Ta and Sb. In our tests it moved some heavy elements' by next to nothing, and Bi's in Bi₂Se₃ by over half."], "structure": {"cell": {"a": 5.268, "c": 5.294}, "sites": [["Ta", "2e", 0, 0, 0.25], ["Nb", "4k", 0.2493, 0.5, 0.5], ["Sb", "2c", 0, 0.5, 0]], "relaxed_in": "r²SCAN", "starting_structure": "a calculated one from the Open Quantum Materials Database"}, "values": {"sites": {"Sb": {"isomer_shift_mm_per_s": 3.47, "quadrupole_coupling_mm_per_s": 0.77, "Vzz_1e21_V_per_m2": -1.75, "asymmetry": 0.74, "Vzz_axis": "at right angles to c"}}}, "ground_state": {"method": "r²SCAN", "program": "dft", "energy_above_hull_meV_per_atom": 1, "magnetic_order": "none"}, "notes_on_the_results": {"notes": ["By Löwdin's projections, Sb's valence shell holds 1.35 s and 3.49 p electrons, of which the p orbital along the axis of Vzz holds 1.17 electrons, and the two across it 1.16 each on average. These counts move charge from anions to cations, so they compare only between sites with like neighbours, and to about 0.03 electron. In our tests an imbalance of under 0.2 electron followed the gradient poorly. In a few test crystals an s electron was worth about −19 mm/s of shift, and a p electron +1."]}, "run_times": {"this_property": ["r²SCAN single point with electric field gradients (8 atoms, 2,662 k-points): 12 s on 16 vCPUs (AMD EPYC).", "r²SCAN single point with electric field gradients (8 atoms, 1,296 k-points): 25 s on 4 vCPUs (AMD EPYC).", "r²SCAN single point (8 atoms, 588 k-points): 22 s on 4 vCPUs (AMD EPYC).", "Together these used 6.3 vCPU-minutes."]}}